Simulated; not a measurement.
{"formula": "Au2InGaO6", "space_group": "C2/c", "property": "phonon spectrum", "method": {"name": "harmonic phonons by finite displacements in r²SCAN", "program": "The DFT code for the forces and phonopy 4.13 for the interpolation, with our own scripts for the force constants and sums", "known_error": "In our tests of r²SCAN on insulators without moments, the highest optical frequency at Γ, without any longitudinal shift, was typically 1.3% from the measured one (91 crystals) and the entropy at 298 K 1.2% (62), with nine in ten within about 6 and 4%, but one soft polar mode was 30% too low."}, "notes": ["The force constants are from frozen waves at 6 distinct wavevectors, on a superlattice that is at least 11 Å across.", "The LO–TO splitting is from Born charges and ε∞ found by perturbation theory with r²SCAN.", "The optical frequencies at Γ are without the shift of the longitudinal modes.", "The sums over the modes are given whether or not the crystal survives to each temperature, and leave out anharmonicity and thermal expansion.", "An instability between the calculated wavevectors could be missed, as could a weak one to a uniform strain.", "The Debye temperature is that of a Debye spectrum with the same mean frequency, and can lie far from the usual one, which rests on the sound waves.", "The dispersion's lines are in the reciprocal axes of the conventional cell, and run from Γ up to the wave that doubles the primitive cell. A point with * is interpolated, which is least sure for the lowest branches, and can make a real mode imaginary. At ζ = 0 the longitudinal modes have their shift for that direction.", "Wavevectors q are in the reciprocal axes of the conventional cell.", "The values leave out spin–orbit coupling.", "The remaining notes are on the crystal's structure and ground state.", "The gap of an oxide of Zn, Cd, In or tetravalent Sn in r²SCAN is often half the real one."], "values": {"has_imaginary_modes": false, "highest_frequency_cm-1": 768, "optical_frequencies_at_gamma_cm-1": [71, 79, 87, 91, 102, 108, 114, 115, 141, 144, 149, 154, 155, 157, 160, 162, 170, 195, 206, 215, 216, 230, 231, 234, 239, 260, 276, 304, 311, 330, 341, 352, 371, 388, 403, 406, 461, 464, 484, 484, 521, 533, 541, 591, 593, 596, 629, 630, 648, 671, 693, 717, 723, 725, 732, 741, 747], "highest_longitudinal_frequency_at_gamma_cm-1": 760, "frequencies_at_zone_boundary_cm-1": {"q = (1, 0, 0)": [39, 55, 58, 66, 77, 79, 90, 92, 115, 121, 130, 130, 130, 145, 152, 152, 156, 173, 176, 188, 191, 205, 208, 220, 224, 229, 231, 262, 272, 279, 292, 305, 310, 323, 351, 394, 413, 418, 436, 445, 472, 482, 496, 499, 512, 534, 588, 604, 607, 615, 638, 675, 676, 687, 713, 723, 732, 735, 739, 768], "q = (1/2, 1/2, 0)": [50, 56, 59, 82, 95, 108, 110, 112, 113, 119, 131, 134, 139, 147, 149, 155, 164, 167, 180, 184, 191, 194, 199, 201, 210, 223, 228, 252, 254, 266, 293, 300, 326, 331, 351, 396, 400, 416, 422, 446, 477, 486, 507, 513, 541, 546, 549, 566, 611, 627, 642, 645, 685, 686, 708, 732, 738, 747, 748, 762], "q = (1, 0, 1/2)": [50, 50, 66, 66, 93, 93, 113, 113, 117, 117, 127, 127, 140, 140, 160, 160, 173, 173, 186, 186, 206, 206, 212, 212, 224, 224, 245, 245, 259, 259, 308, 308, 335, 335, 378, 378, 416, 416, 442, 442, 467, 467, 502, 502, 517, 517, 591, 591, 615, 615, 648, 648, 686, 686, 723, 723, 735, 735, 747, 747], "q = (0, 0, 1/2)": [58, 58, 63, 63, 73, 73, 105, 105, 114, 114, 131, 131, 137, 137, 153, 153, 168, 168, 180, 180, 201, 201, 225, 225, 231, 231, 249, 249, 254, 254, 313, 313, 339, 339, 356, 356, 396, 396, 445, 445, 487, 487, 519, 519, 540, 540, 593, 593, 619, 619, 635, 635, 683, 683, 723, 723, 729, 729, 742, 742], "q = (1/2, 1/2, 1/2)": [58, 60, 86, 91, 99, 99, 102, 107, 111, 126, 130, 137, 139, 143, 147, 151, 170, 178, 185, 189, 204, 206, 211, 212, 222, 226, 235, 236, 237, 251, 292, 310, 334, 358, 364, 372, 393, 428, 431, 445, 482, 492, 503, 508, 538, 546, 559, 560, 608, 622, 640, 641, 685, 685, 716, 718, 739, 742, 753, 756]}, "dispersion_cm-1": {"(ζ, 0, 0)": {"ζ = 0": [0, 0, 0, 71, 79, 87, 91, 103, 107, 114, 115, 141, 148, 149, 154, 155, 157, 160, 162, 171, 199, 206, 215, 216, 231, 231, 234, 239, 266, 276, 304, 317, 330, 341, 352, 371, 388, 403, 418, 461, 464, 484, 489, 521, 533, 541, 591, 594, 629, 630, 640, 671, 693, 705, 717, 723, 725, 733, 741, 747], "ζ = 1/2*": [28, 43, 59, 70, 87, 87, 93, 98, 104, 108, 116, 124, 137, 141, 151, 155, 156, 170, 173, 183, 197, 211, 215, 221, 227, 231, 234, 254, 256, 274, 297, 302, 325, 341, 350, 380, 405, 412, 419, 456, 467, 486, 486, 512, 528, 538, 588, 594, 615, 628, 641, 673, 686, 689, 716, 726, 726, 736, 740, 759], "ζ = 1": [39, 55, 58, 66, 77, 79, 90, 92, 115, 121, 130, 130, 130, 145, 152, 152, 156, 173, 176, 188, 191, 205, 208, 220, 224, 229, 231, 262, 272, 279, 292, 305, 310, 323, 351, 394, 413, 418, 436, 445, 472, 482, 496, 499, 512, 534, 588, 604, 607, 615, 638, 675, 676, 687, 713, 723, 732, 735, 739, 768]}, "(0, ζ, 0)": {"ζ = 0": [0, 0, 0, 79, 87, 91, 102, 103, 108, 114, 115, 141, 144, 149, 154, 155, 157, 160, 162, 170, 195, 206, 215, 217, 230, 231, 234, 239, 260, 276, 304, 311, 341, 345, 352, 388, 388, 403, 406, 461, 473, 484, 485, 532, 533, 541, 591, 593, 596, 629, 637, 648, 671, 698, 717, 725, 732, 741, 747, 760], "ζ = 1/2*": [32, 62, 66, 82, 89, 95, 95, 111, 126, 126, 137, 143, 147, 148, 151, 153, 154, 163, 180, 182, 191, 195, 201, 202, 212, 214, 230, 245, 261, 266, 298, 304, 314, 342, 344, 399, 399, 414, 423, 450, 474, 495, 503, 514, 543, 543, 550, 571, 599, 632, 635, 650, 683, 687, 707, 730, 740, 745, 746, 767], "ζ = 1": [39, 55, 58, 66, 77, 79, 90, 92, 115, 121, 130, 130, 130, 145, 152, 152, 156, 173, 176, 188, 191, 205, 208, 220, 224, 229, 231, 262, 272, 279, 292, 305, 310, 323, 351, 394, 413, 418, 436, 445, 472, 482, 496, 499, 512, 534, 588, 604, 607, 615, 638, 675, 676, 687, 713, 723, 732, 735, 739, 768]}, "(0, 0, ζ)": {"ζ = 0": [0, 0, 0, 71, 79, 87, 91, 103, 107, 115, 127, 141, 146, 149, 154, 155, 157, 160, 162, 171, 196, 206, 215, 216, 231, 234, 239, 254, 262, 276, 304, 330, 335, 341, 352, 371, 388, 403, 408, 461, 464, 484, 521, 533, 541, 542, 591, 594, 611, 629, 630, 650, 671, 693, 717, 723, 725, 732, 741, 747], "ζ = 1/4*": [31, 39, 62, 67, 74, 81, 87, 111, 114, 114, 130, 136, 137, 138, 153, 156, 165, 167, 173, 175, 188, 203, 218, 224, 236, 238, 240, 252, 260, 262, 306, 330, 334, 339, 357, 359, 392, 403, 418, 463, 466, 495, 511, 536, 536, 542, 591, 594, 613, 626, 631, 644, 675, 690, 720, 724, 724, 732, 741, 745], "ζ = 1/2": [58, 58, 63, 63, 73, 73, 105, 105, 114, 114, 131, 131, 137, 137, 153, 153, 168, 168, 180, 180, 201, 201, 225, 225, 231, 231, 249, 249, 254, 254, 313, 313, 339, 339, 356, 356, 396, 396, 445, 445, 487, 487, 519, 519, 540, 540, 593, 593, 619, 619, 635, 635, 683, 683, 723, 723, 729, 729, 742, 742]}}, "density_of_states": {"bin_width_cm-1": 40, "percent_of_modes": [0, 6, 10, 10, 9, 10, 5, 3, 5, 3, 4, 3, 5, 4, 3, 5, 3, 4, 8, 1]}, "mean_frequency_cm-1": 348, "mean_frequency_by_element_cm-1": {"Au": 163, "In": 145, "Ga": 217, "O": 466}, "debye_temperature_of_the_mean_frequency_K": 668, "widest_gap_cm-1": 7, "branch_groups": [{"branches": 30, "range_cm-1": [0, 279], "kinetic_energy_percent": {"Au": 37, "O": 27, "In": 19, "Ga": 17}}, {"branches": 30, "range_cm-1": [286, 768], "kinetic_energy_percent": {"O": 93}}], "zero_point_energy_meV_per_atom": 64.8, "vibrational_free_energy_meV_per_atom": {"50 K": 65, "100 K": 62, "200 K": 52, "298 K": 33, "600 K": -60, "1000 K": -239}, "vibrational_entropy_J_per_K_mol_atoms": {"50 K": 1.9, "100 K": 6.2, "200 K": 14.7, "298 K": 21.6, "600 K": 36.6, "1000 K": 48.7}, "isochoric_heat_capacity_J_per_K_mol_atoms": {"50 K": 3.8, "100 K": 9.0, "200 K": 15.5, "298 K": 19.1, "600 K": 23.1, "1000 K": 24.2}, "isochoric_specific_heat_at_298_K_J_per_g_K": 0.284, "mean_on_site_force_constant_N_per_m": {"Au": 482, "In": 197, "Ga": 233, "O": 242}, "rms_displacement_along_one_axis_at_298_K_Å": {"Au": 0.061, "In": 0.086, "Ga": 0.071, "O": 0.088}, "rms_displacement_along_one_axis_at_0_K_Å": {"Au": 0.027, "In": 0.037, "Ga": 0.037, "O": 0.056}, "rms_displacement_by_axis_at_298_K_Å": {"Au": {"a": 0.055, "b": 0.06, "c": 0.069}, "In": {"a": 0.068, "b": 0.112, "c": 0.074}, "Ga": {"a": 0.066, "b": 0.066, "c": 0.078}, "O": {"a": 0.073, "b": 0.085, "c": 0.105}}}, "structure": {"cell": {"a": 11.947, "b": 7.263, "c": 5.69, "beta": 105.08}, "sites": [["Au", "8f", 0.2474, 0.1362, 0.2535], ["In", "4e", 0, 0.8486, 0.25], ["Ga", "4e", 0, 0.3897, 0.25], ["O", "8f", 0.0779, 0.1868, 0.1329], ["O", "8f", 0.0845, 0.4175, 0.6203], ["O", "8f", 0.1807, 0.1146, 0.7338]], "relaxed_in": "r²SCAN", "starting_structure": "a calculated one from the Alexandria database"}, "ground_state": {"method": "r²SCAN", "program": "dft", "energy_above_hull_meV_per_atom": 69, "magnetic_order": "none"}, "notes_on_the_results": {"notes": ["The zone's boundary is listed only where a wave doubles the cell. The softest mode there has 72% of its kinetic energy on Au and 28% on O, and moves the atoms mostly along b. O moves furthest."]}, "run_times": {"this_property": ["r²SCAN single point, 139 runs: from 14 s (20 atoms, 144 k-points) to 1.7 min (40 atoms, 72 k-points) on 16 vCPUs (Intel Xeon), summing to 2.1 h.", "r²SCAN DFPT permittivity and Born charges with their ground state (20 atoms, 105 k-points, further k-points of its own for the field's response): 6.8 min on 16 vCPUs (Intel Xeon).", "phonopy, phonon spectrum and thermal properties from given force constants (20 atoms): 8 s on 4 vCPUs (AMD EPYC).", "phonopy, phonon density of states from given force constants (20 atoms): 4 s on 4 vCPUs (AMD EPYC).", "phonopy, phonon dispersion from given force constants (20 atoms): 2 s on 4 vCPUs (AMD EPYC).", "Together these used 35 vCPU-hours."]}}